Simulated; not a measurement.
{"series": "Loss of chd from MCp(chd) as a neutral molecule, in the gas", "what_changes": "the central atom, M", "about": "These values are gathered from the members' own records, and the series may have further members that aren't given here. A pair of members is compared in the methods that have both. The methods disagree on it if two put it in opposite orders, each by more than any stated margin, and it's otherwise too close to tell if one is within that margin. Signs are counted likewise. A percentage is null where the mean size is within the margin. Agreement between methods doesn't show that they're right.", "quantities": [{"quantity": "the reaction's enthalpy at 298 K, in kJ/mol", "methods_and_checks": ["Single points, in Gaussian bases, on PBE0-D3(BJ) structures, with shared vibrational and spin–orbit terms. CCSD(T) is in a triple-zeta basis, with MP2's correction to quadruple zeta. A member may never have been made. The check that follows covers only the members that are marked as within it. On 25 measured binding enthalpies of neutral ligands (mostly CO on transition metals, and amines and ethers on group 13), ωB97M-V is off by a mean of 13 kJ/mol (12%), and misses the marks that were set beforehand."], "members": [{"member": "CoCp(chd)", "note": "ωB97M-V's reaction energy is 97 kJ/mol below CCSD(T)'s 327 (both electronic), so the main value is unsure. CCSD(T) is unsure for CoCp(chd), whose T1 diagnostic is 0.042. The DFT code warned of CoCp in CCSD(T) (reference not lowest), so that method's value is less sure. Its own record has more doubts.", "ωB97M-V": 217.3, "PBE0-D3(BJ)": 232.0, "r²SCAN-D4": 311.1, "ωB97M(2)": 423.9, "CCSD(T)": 314.3}, {"member": "RhCp(chd)", "note": "ωB97M-V's reaction energy is 52 kJ/mol below CCSD(T)'s 367 (both electronic), so the main value is unsure.", "ωB97M-V": 305.9, "PBE0-D3(BJ)": 326.5, "r²SCAN-D4": 349.3, "ωB97M(2)": 371.5, "CCSD(T)": 357.9}, {"member": "IrCp(chd)", "ωB97M-V": 453.3, "PBE0-D3(BJ)": 465.7, "r²SCAN-D4": 455.0, "ωB97M(2)": 499.6, "CCSD(T)": 472.4}], "agreement": {"margin": 4.0, "all methods": {"on_each_member's_sign": {"agree": 3, "disagree": 0}, "on_each_pair's_order": {"agree": 2, "disagree": 1}}, "PBE0-D3(BJ) against ωB97M-V": {"on_each_member's_sign": {"agree": 3, "disagree": 0}, "on_each_pair's_order": {"agree": 3, "disagree": 0}, "mean_difference": 15.9, "mean_absolute_difference_as_percent_of_the_mean_size": 4.9, "mean_absolute_difference_in_changes_between_members_as_percent_of_their_mean_size": 3.5}, "r²SCAN-D4 against ωB97M-V": {"on_each_member's_sign": {"agree": 3, "disagree": 0}, "on_each_pair's_order": {"agree": 3, "disagree": 0}, "mean_difference": 46.3, "mean_absolute_difference_as_percent_of_the_mean_size": 14.2, "mean_absolute_difference_in_changes_between_members_as_percent_of_their_mean_size": 39.0}, "ωB97M(2) against ωB97M-V": {"on_each_member's_sign": {"agree": 3, "disagree": 0}, "on_each_pair's_order": {"agree": 2, "disagree": 1}, "mean_difference": 106.0, "mean_absolute_difference_as_percent_of_the_mean_size": 32.6, "mean_absolute_difference_in_changes_between_members_as_percent_of_their_mean_size": 67.9}, "CCSD(T) against ωB97M-V": {"on_each_member's_sign": {"agree": 3, "disagree": 0}, "on_each_pair's_order": {"agree": 3, "disagree": 0}, "mean_difference": 56.0, "mean_absolute_difference_as_percent_of_the_mean_size": 17.2, "mean_absolute_difference_in_changes_between_members_as_percent_of_their_mean_size": 33.0}}}]}